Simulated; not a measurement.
{"formula": "CuHg2GaS4", "space_group": "I-4", "property": "Pockels effect", "method": {"name": "r²SCAN perturbation theory for χ⁽²⁾, the Raman tensors, the Born charges and the vibrations at Γ, in a clamped cell at 0 K and at low optical frequency", "program": "The DFT code, with our own scripts for combining those by Veithen, Gonze and Ghosez's formula", "known_error": "The error of these figures isn't known, since our tests against measurement counted no such run."}, "notes": ["Copper's filled 3d levels lie too high in r²SCAN, which often makes the gap far too narrow, so the electrons' response may be several times too large.", "A direction in square brackets is a lattice vector's.", "The values leave out spin–orbit coupling.", "The remaining notes are on the crystal's structure and ground state.", "The ground state's two gaps alone don't show whether spin–orbit coupling has inverted the bands.", "r²SCAN puts Cu's and Ag's filled d levels too high, so such a compound's gap is typically 0.6 to 1.1 eV too narrow, and can close."], "structure": {"cell": {"a": 5.661, "c": 10.972}, "sites": [["Cu", "2a", 0, 0, 0], ["Hg", "2b", 0, 0, 0.5], ["Hg", "2c", 0, 0.5, 0.25], ["Ga", "2d", 0, 0.5, 0.75], ["S", "8g", 0.2075, 0.2506, 0.8758]], "relaxed_in": "r²SCAN", "starting_structure": "a calculated one from the Alexandria database"}, "values": {"largest_r_pm_per_V": null, "largest_n3r_pm_per_V": null, "largest_n3r_over_the_permittivity_along_the_field_pm_per_V": null}, "ground_state": {"method": "r²SCAN", "program": "dft", "energy_above_hull_meV_per_atom": 17, "magnetic_order": "none"}, "notes_on_the_results": {"notes": ["This run failed a check, so its figures are only in these notes, as calculated, and aren't given as values. In r²SCAN the gap is only 0.18 eV, which is too small for us to rely on a response of third order. In r²SCAN the least direct gap is only 0.18 eV, which is too small for us to rely on a response of third order. In r²SCAN the least direct gap is only 0.18 eV, which is too small for us to rely on the response to a field.", "The electrons' response keeps r²SCAN's own gap, which is about 0.2 eV on its k-mesh, though a mesh can miss the band edges. The cell is clamped, as above its acoustic resonances, so the part that a piezoelectric strain adds is left out.", "r in pm/V, with its electrons' and its ions' parts in brackets, and x, y and z along a, b and c: r₆₃ = +10.8 (+1.51, +9.25), r₄₁ = +5.65 (+1.66, +3.98), r₅₁ = +2.30 (+2.81, −0.51), r₁₃ = −0.45 (+2.55, −3.00), and symmetry gives the rest.", "The largest coefficient for any polarisation of the light and direction of the field is 10.8 pm/V, for light polarised along [110] and a field along c. The clamped permittivity along that field is 22.4.", "Of that coefficient, taken as positive, the electrons give +1.51 pm/V and the ions +9.25. The ions' largest parts come from the vibrations at 143 cm⁻¹ (+3.09 pm/V, with its kinetic energy 58% on Cu, 18% on Ga and 16% on S), 47 cm⁻¹ (+2.86 pm/V, with 75% on Hg and 17% on Ga) and 45 cm⁻¹ (+2.64 pm/V, with 50% on Hg, 27% on Cu and 15% on S).", "The electrons' refractive index n at low frequency is 3.341 for light polarised across c and 3.182 along it. A field E changes the refractive index n by −n³rE/2.", "The product n³r reaches 402 pm/V, for about the same light and field as r.", "The ratio of n³r to the clamped permittivity along the field reaches 17.9 pm/V, for about the same light and field as r."]}, "run_times": {"this_property": ["r²SCAN DFPT Raman tensors and χ⁽²⁾ with their ground state (8 atoms, 4×4×4 k-mesh, 13×13×13 k-mesh for the density and further k-points of its own for the field's response): 7.4 min on 16 vCPUs (AMD EPYC).", "r²SCAN DFPT Γ-point phonons, permittivity and Born charges with their ground state (8 atoms, 245 k-points, 14×14×14 k-mesh for the density and further k-points of its own for the field's response): 2.9 min on 16 vCPUs (AMD EPYC).", "Together these used 2.8 vCPU-hours."]}}